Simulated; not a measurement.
{"formula": "Sc4SnC2S", "space_group": "P-6m2", "property": "Bader charges", "method": {"name": "r²SCAN, with Bader's analysis of the density", "program": "our DFT code", "known_error": "In our tests on over 100 crystals, our DFT code's and VASP's mean charges of an element differed by 0.01 e in the median, and by about 0.3 e at most, in perchlorates, where our DFT code's match a calculation with all the electrons."}, "notes": ["Sites are numbered by element in the order of the structure's list, and are given only where an element's atoms differ by 0.05 e or more.", "A Bader charge is not an oxidation state: in a salt it's usually smaller, and in an alloy it also counts how the atoms share the space.", "Our own script averages the atoms' charges, and gives any maximum of the density on a bond between two like atoms of a non-metal or metalloid to those atoms.", "Electrons between the atoms, as in an electride, count as an atom's unless the density has a maximum there.", "The values leave out spin–orbit coupling."], "structure": {"cell": {"a": 3.413, "c": 13.357}, "sites": [["Sc", "2g", 0, 0, 0.3682], ["Sc", "2h", "1/3", "2/3", 0.1864], ["Sn", "1a", 0, 0, 0], ["C", "2i", "2/3", "1/3", 0.275], ["S", "1d", "1/3", "2/3", 0.5]], "relaxed_in": "r²SCAN", "starting_structure": "a calculated one from the Open Quantum Materials Database"}, "values": {"mean_charges_e": {"Sc": 1.71, "Sn": -1.05, "C": -2.21, "S": -1.39}, "charges_of_unlike_sites_e": {"Sc1": 1.77, "Sc2": 1.66}, "mean_basin_volumes_Å3": {"Sc": 10.3, "Sn": 33.7, "C": 18.3, "S": 23.2}}, "ground_state": {"method": "r²SCAN", "program": "our DFT code", "energy_above_hull_meV_per_atom": 5, "magnetic_order": "none"}, "run_times": {"this_property": ["Our DFT code, r²SCAN single point with Bader charges (8 atoms, 900 k-points): 24 s on 4 vCPUs (AMD EPYC)."]}}